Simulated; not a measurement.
{"title": "Ga(C₂H₅)₂* → GaH(C₂H₅)* + C₂H₄(g), at the two atoms of one dimer (Ge–Ga(C₂H₅)₂ and Ge–H) on otherwise H-covered Ge(001)-2×1", "sort": "β-hydride elimination", "process": "epitaxy on Ge from the vapour, or its doping, pretreatment or contamination", "equation": "Ga(C₂H₅)₂* → GaH(C₂H₅)* + C₂H₄(g)", "surface": "H-covered Ge(001)-2×1: rows of dimers, eight to a cell. Each dangling bond bears H, except at the reacting site. The site is the two atoms of one dimer (Ge and Ge), of which the first bears Ga(C₂H₅)₂ and the second H. In the equation, * marks a group on the surface.", "series": [{"series": "β-hydride elimination, as the reaction changes (crystal: Ge; face: (001)-2×1; cover of the other sites: H; site: the two atoms of one dimer; other atom's group: H)", "what_changes": "the reaction", "here": "Ga(C₂H₅)₂* → GaH(C₂H₅)* + C₂H₄(g), at the two atoms of one dimer (Ge–Ga(C₂H₅)₂ and Ge–H)"}, {"series": "β-hydride elimination, as the crystal changes (reaction: Ga(C₂H₅)₂* → GaH(C₂H₅)* + C₂H₄(g); face: (001)-2×1; cover of the other sites: H; site: the two atoms of one dimer; other atom's group: H)", "what_changes": "the crystal", "here": "Ge, at the two atoms of one dimer (Ge–Ga(C₂H₅)₂ and Ge–H)"}], "method": {"slab": "The slab has 7 atomic layers, and was built at the bulk's r²SCAN+rVV10 lattice constants. Its lowest two layers are held, as is the underside's ending of H. The top's reconstruction and cover were chosen, and weren't tested against others. For this record DFT relaxed all but the 64 held atoms of the slab's 174 (GaGe₁₁₂C₄H₅₇), in a periodic cell of 16.00 by 16.00 Å at 90° (2.56 nm²) that is 27.5 Å high.", "dft": "Plane-wave PAW DFT in our DFT code, with a cutoff of 510 eV (around which the plane waves fade out), the single k-point (0.25, 0.25), Gaussian smearing of 0.02 eV and a dipole correction. Each gas is one molecule in a box, at the same cutoff. Structures were converged on r²SCAN+rVV10's own forces, to 0.03 eV/Å unless a doubt says otherwise, by our optimiser, in which a learned potential only chooses the next point. Each energy is then a single point with a search for lower electronic states, magnetic ones included. The values in HSE06-D3(BJ), rev-vdW-DF2, RPBE and ωB97M-V are such single points on r²SCAN+rVV10's structures, and not those methods' own minima or saddles. RPBE has no dispersion term, so can put a state that dispersion binds, as it does a large adsorbed molecule, far too high.", "search": "Paths were searched with the potential PET-MAD (PET-MAD-S 1.6, learned from r²SCAN without spin), with D3(BJ) added. From 2 choices of reacting atoms it relaxed 112 poses with the bonds half made, tried to climb from 16 of them to saddles, and drove the bonds from 10 other starts, and found 23 paths, repeats included. 5 of the lowest paths were then tried in DFT. The record gives one that runs downhill from the gas if there is one, and otherwise the lowest, preferring those without side reactions. Each saddle has a negative curvature in DFT, and was followed down on both sides. A lower path, or another reaction altogether, may exist.", "clusters": "A value “on a cluster” is the slab's in ωB97M-V, plus the named method's less ωB97M-V's on C3H11GaGe, which is cut from each structure around the reacting atoms, with H on its 4 cut bonds. A gas is its own cluster. Those runs are our DFT code's, all-electron and scalar-relativistic, with the functionals in x2c-TZVPPall with added diffuse functions, and with no counterpoise correction. CCSD(T) is on restricted Hartree–Fock orbitals, with a frozen core and frozen natural orbitals, in x2c-TZVPPall, and MP2 adds the step to x2c-QZVPPall with diffuse functions, without extrapolating. Whatever the cluster leaves out, such as most of a molecule's binding by dispersion, stays the hybrid's. As a test of the cut, the change from r²SCAN+rVV10 to ωB97M-V in the barrier differs by 0.00 eV between cluster and slab, or 0% of that value.", "zero_point_terms": "They are harmonic, from the vibrations of 12 atoms at and around the reacting bonds, with all the others held. Each is for r²SCAN+rVV10's own states, and needn't suit a method whose value is between others.", "warnings": "The optimiser's points go through the program's interface for dynamics, which can warn of a trajectory's energy whenever the search jumps to an unrelated structure. A real change of electronic state at a given structure shows against its single point, and is then listed as a doubt."}, "known_errors": ["Too few measurements were found to check this sort of step. Against 2 barriers to ethylene's leaving from ethyl groups on Si(001), with and without Ge, with zero-point terms added and the lowest of our mechanisms for each, r²SCAN+rVV10 was off by 0.06 eV on average (3% of their mean size), and too high in 1. On the same structures the error was 0.17 eV (9%) in HSE06-D3(BJ), 0.16 eV (8%) in rev-vdW-DF2, 0.59 eV (31%) in RPBE. Both references rest on desorption peaks with an assumed prefactor, and are uncertain by about 15%.", "In 94 random steps of this kind, a second search with two to four times the tries found a path more than 0.1 eV lower, or one with no barrier, in 6, where barriers averaged 1.0 eV. Six slower ones hadn't ended, and neither search can find a mechanism that wasn't among its routes.", "On our structures, mostly of non-metals, VASP's single points repeated 133 of r²SCAN+rVV10's barriers to 0.008 eV on average (1% of their mean size), and 159 reaction energies to 0.012 eV (1%). A finer k-mesh moved such values by under 0.01 eV on average (under 1%), and by 0.17 eV at most.", "Energies are electronic ones, extrapolated to no smearing, with no zero-point, thermal or entropy terms and no spin–orbit coupling. They hold for this slab and coverage, and the slab's size wasn't varied for this case."], "reacting_bonds": {"site_and_mechanism": "the group's β H atom goes to the Ga atom that bore the alkyl", "bonds_to_form": ["H164–Ga160"], "bonds_to_break": ["C162–H164", "Ga160–C161"], "bonds_free_to_break_or_stay": ["Ga160–C162"]}, "outcome": "One saddle was found on the path. The path's largest rise is from the surface before the step to the products apart.", "values": [{"quantity": "barrier", "definition": "The energy of the saddle less that of the surface before the step.", "eV": {"r²SCAN+rVV10": 1.35, "CCSD(T) on a cluster": 1.53, "HSE06-D3(BJ)": 1.5, "rev-vdW-DF2": 1.31, "RPBE": 1.41, "ωB97M-V": 1.55}, "agreement": "The slab's 4 methods with dispersion span 0.24 eV, or 18% of r²SCAN+rVV10's value.", "zero_point_term_to_add_eV": {"r²SCAN+rVV10": -0.12}}, {"quantity": "reverse barrier", "definition": "The energy of the saddle less that of the path's end.", "eV": {"r²SCAN+rVV10": 0.46, "CCSD(T) on a cluster": 0.65, "HSE06-D3(BJ)": 0.5, "rev-vdW-DF2": 0.47, "RPBE": 0.44, "ωB97M-V": 0.67}, "agreement": "The slab's 4 methods with dispersion span 0.21 eV, or 46% of r²SCAN+rVV10's value.", "zero_point_term_to_add_eV": {"r²SCAN+rVV10": -0.01}}, {"quantity": "largest rise", "definition": "Each method's own largest rise from one state to a later one, between the reactants and the products, among the states that it calculated. In r²SCAN+rVV10 it's from the surface before the step to the products apart.", "eV": {"r²SCAN+rVV10": 1.52, "CCSD(T) on a cluster": 1.53, "HSE06-D3(BJ)": 1.61, "rev-vdW-DF2": 1.36, "RPBE": 1.41, "ωB97M-V": 1.55}, "agreement": "The slab's 4 methods with dispersion span 0.25 eV, or 16% of r²SCAN+rVV10's value.", "zero_point_term_to_add_eV": {"r²SCAN+rVV10": -0.2}}, {"quantity": "reaction energy", "definition": "The energy of the products apart less that of the surface before the step. It's negative where the step releases energy. The surface after was relaxed from this path's end, and may not be in its lowest form.", "eV": {"r²SCAN+rVV10": 1.52, "CCSD(T) on a cluster": 1.46, "HSE06-D3(BJ)": 1.61, "rev-vdW-DF2": 1.36, "RPBE": 0.91, "ωB97M-V": 1.47}, "agreement": "The slab's 4 methods with dispersion agree on the sign, and span 0.25 eV, or 16% of r²SCAN+rVV10's value. RPBE, without dispersion, has the same sign as r²SCAN+rVV10.", "zero_point_term_to_add_eV": {"r²SCAN+rVV10": -0.2}}, {"quantity": "reaction energy before anything leaves", "definition": "The energy of the path's end less that of the surface before the step.", "eV": {"r²SCAN+rVV10": 0.89, "CCSD(T) on a cluster": 0.88, "HSE06-D3(BJ)": 0.99, "rev-vdW-DF2": 0.85, "RPBE": 0.97, "ωB97M-V": 0.88}, "agreement": "The slab's 4 methods with dispersion agree on the sign, and span 0.14 eV, or 16% of r²SCAN+rVV10's value. RPBE, without dispersion, has the same sign as r²SCAN+rVV10.", "zero_point_term_to_add_eV": {"r²SCAN+rVV10": -0.11}}, {"quantity": "desorption energy of what leaves", "definition": "The energy of the products apart less that of the path's end. It includes the surface's relaxation afterwards, and no barrier to it was searched for.", "eV": {"r²SCAN+rVV10": 0.63, "CCSD(T) on a cluster": 0.59, "HSE06-D3(BJ)": 0.61, "rev-vdW-DF2": 0.51, "RPBE": -0.06, "ωB97M-V": 0.6}, "agreement": "The slab's 4 methods with dispersion agree on the sign, and span 0.12 eV, or 19% of r²SCAN+rVV10's value. RPBE, without dispersion, has the opposite sign to r²SCAN+rVV10.", "zero_point_term_to_add_eV": {"r²SCAN+rVV10": -0.09}}], "rate_constants": {"about": "log₁₀ of rates in s⁻¹ over one saddle at one site, by harmonic transition-state theory. Each takes its method's energies, and r²SCAN+rVV10's quantum vibrations of the atoms that the zero-point terms cover, with those under 50 cm⁻¹ raised to that. The spread is that of the methods with dispersion. It isn't the whole error, since tunnelling, other paths, anharmonic motion and the other atoms' entropy are left out. None is given where a barrier is too low for the theory, or from a molecule that the method binds by under 3kT. They haven't been checked against measurements, and aren't rates of growth or etching.", "tables": [{"of": "From the surface before the step over the saddle. The products lie above this saddle, so the whole step can be far slower.", "rates": [{"celsius": 300, "log10_per_second": {"r²SCAN+rVV10": 1.8, "CCSD(T) on a cluster": 0.2, "HSE06-D3(BJ)": 0.5, "rev-vdW-DF2": 2.1, "RPBE": 1.3, "ωB97M-V": 0.1}, "spread_in_decades": 2.0}, {"celsius": 400, "log10_per_second": {"r²SCAN+rVV10": 3.5, "CCSD(T) on a cluster": 2.1, "HSE06-D3(BJ)": 2.4, "rev-vdW-DF2": 3.7, "RPBE": 3.0, "ωB97M-V": 2.0}, "spread_in_decades": 1.7}, {"celsius": 500, "log10_per_second": {"r²SCAN+rVV10": 4.7, "CCSD(T) on a cluster": 3.5, "HSE06-D3(BJ)": 3.7, "rev-vdW-DF2": 4.9, "RPBE": 4.3, "ωB97M-V": 3.4}, "spread_in_decades": 1.5}]}, {"of": "Backwards from the path's end over the saddle. The molecule can desorb instead, so this doesn't rank gases by how readily they react.", "rates": [{"celsius": 300, "log10_per_second": {"r²SCAN+rVV10": 8.4, "CCSD(T) on a cluster": 6.7, "HSE06-D3(BJ)": 8.0, "rev-vdW-DF2": 8.4, "RPBE": null, "ωB97M-V": 6.6}, "spread_in_decades": 1.8}, {"celsius": 400, "log10_per_second": {"r²SCAN+rVV10": 9.0, "CCSD(T) on a cluster": 7.5, "HSE06-D3(BJ)": 8.6, "rev-vdW-DF2": 8.9, "RPBE": null, "ωB97M-V": 7.4}, "spread_in_decades": 1.6}, {"celsius": 500, "log10_per_second": {"r²SCAN+rVV10": 9.4, "CCSD(T) on a cluster": 8.2, "HSE06-D3(BJ)": 9.1, "rev-vdW-DF2": 9.4, "RPBE": null, "ωB97M-V": 8.1}, "spread_in_decades": 1.3}]}]}, "states": {"about": "All of these are r²SCAN+rVV10's, unless a key names another method. An atom's number is its place in the cell, and a bonded neighbour is any atom within about 1.3 times the sum of the covalent radii, which at a saddle can be a mere contact. Energies count from the surface before the step, with any arriving gas far away. An imaginary wavenumber is from DFT's curvature along a direction that the optimiser's model gave, so its size is a lower limit. Stiff vibrations are the harmonic ones above 1300 cm⁻¹, of the atoms around the reacting bonds alone. Bader's charges are left out where their basins were doubtful, and on a slab with covalent bonds between like atoms, where their signs can mislead. Löwdin's are on another scale, and are too positive by the electrons that their orbitals miss, as their mean shows. A slab's gap and edges are those of the whole thin slab at its k-points, surface states and underside included, so they aren't the material's own. Those points omit Γ, so they can overstate even the slab's gap, and serve only to compare states. Where a molecule has no bound empty level, its LUMO is a state of its box. The dipole is the whole cell's, and is positive where its positive end is on top.", "in_order": [{"state": "the surface before the step", "is": "a minimum", "energy_eV": 0.0, "lengths_Å": {"H164–Ga160": 3.14, "C162–H164": 1.09, "Ga160–C161": 1.97, "Ga160–C162": 2.97}, "bonded_neighbours_Å": {"Ga160": "C161 1.97, C168 1.97, Ge11 2.45", "C161": "H166 1.09, H167 1.10, C162 1.52, Ga160 1.97", "C162": "H165 1.09, H163 1.09, H164 1.09, C161 1.52", "H164": "C162 1.09"}, "loewdin_charges_e": {"Ga160": 0.68, "C161": -0.55, "C162": -0.42, "H164": 0.16, "mean of all atoms": 0.03}, "gap_eV": {"r²SCAN+rVV10": 1.76, "HSE06-D3(BJ)": 2.15}, "band_edges_from_the_vacuum_eV": {"r²SCAN+rVV10": {"highest_filled": -4.92, "lowest_empty": -3.16}, "HSE06-D3(BJ)": {"highest_filled": -5.1, "lowest_empty": -2.95}}, "dipole_e_Å": 0.47}, {"state": "the path's start", "is": "a minimum", "energy_eV": 0.02, "lengths_Å": {"H164–Ga160": 3.1, "C162–H164": 1.09, "Ga160–C161": 1.97, "Ga160–C162": 2.89}}, {"state": "the saddle", "is": "a saddle", "energy_eV": 1.35, "lengths_Å": {"H164–Ga160": 1.66, "C162–H164": 1.7, "Ga160–C161": 2.14, "Ga160–C162": 2.29}, "angles_deg": {"C162–H164–Ga160": 86, "C161–Ga160–H164": 85, "C162–Ga160–H164": 48}, "imaginary_wavenumber_per_cm": 732, "bonded_neighbours_Å": {"Ga160": "H164 1.66, C168 1.98, C161 2.14, C162 2.29, Ge11 2.42", "C161": "H166 1.08, H167 1.08, C162 1.41, Ga160 2.14", "C162": "H165 1.08, H163 1.08, C161 1.41, Ga160 2.29", "H164": "Ga160 1.66"}, "loewdin_charges_e": {"Ga160": 0.43, "C161": -0.45, "C162": -0.23, "H164": -0.03, "mean of all atoms": 0.03}, "gap_eV": {"r²SCAN+rVV10": 1.77, "HSE06-D3(BJ)": 2.16}, "dipole_e_Å": 0.49}, {"state": "the path's end", "is": "a minimum", "energy_eV": 0.89, "lengths_Å": {"H164–Ga160": 1.56, "C162–H164": 2.7, "Ga160–C161": 2.52, "Ga160–C162": 2.55}, "bonded_neighbours_Å": {"Ga160": "H164 1.56, C168 1.98, C161 2.52, Ge11 2.45", "C161": "H166 1.08, H167 1.08, C162 1.34, Ga160 2.52", "C162": "H163 1.08, H165 1.08, C161 1.34", "H164": "Ga160 1.56"}, "loewdin_charges_e": {"Ga160": 0.43, "C161": -0.25, "C162": -0.24, "H164": -0.1, "mean of all atoms": 0.03}, "gap_eV": {"r²SCAN+rVV10": 1.77, "HSE06-D3(BJ)": 2.16}, "dipole_e_Å": 0.45}, {"state": "the surface after the step", "is": "a minimum", "lengths_Å": {"H164–Ga160": 1.56}, "stiff_vibrations_per_cm": [1427, 1934, 3000, 3034], "bonded_neighbours_Å": {"Ga160": "H164 1.56, C168 1.96, Ge11 2.43", "H164": "Ga160 1.56"}, "loewdin_charges_e": {"Ga160": 0.53, "H164": -0.1, "mean of all atoms": 0.03}, "gap_eV": {"r²SCAN+rVV10": 1.77, "HSE06-D3(BJ)": 2.16}, "band_edges_from_the_vacuum_eV": {"r²SCAN+rVV10": {"highest_filled": -5.04, "lowest_empty": -3.28}, "HSE06-D3(BJ)": {"highest_filled": -5.22, "lowest_empty": -3.06}}, "dipole_e_Å": 0.3}, {"state": "the leaving gas", "is": "a molecule of C₂H₄", "stiff_vibrations_per_cm": [1385, 1473, 1684, 3121, 3137, 3196, 3226], "bonded_neighbours_Å": {"C161": "H167 1.08, H166 1.08, C162 1.32", "C162": "H165 1.08, H163 1.08, C161 1.32"}, "loewdin_charges_e": {"C161": -0.29, "C162": -0.29, "mean of all atoms": 0.04}, "homo_lumo_gap_eV": {"r²SCAN+rVV10": 6.24, "HSE06-D3(BJ)": 7.1}}]}, "structures": {"about": "Positions in Å of the reacting groups and the atoms that hold them, with the vacuum along +z. The slab is periodic in its plane, so two bonded atoms may be printed a cell apart. The minima and saddles are r²SCAN+rVV10's.", "the path's start": "Ge11 8.66 8.01 15.44; Ga160 7.09 8.06 17.32; C161 6.53 6.34 18.10; C162 7.61 5.81 19.05; H163 8.57 5.69 18.55; H164 7.77 6.48 19.90; H165 7.33 4.83 19.46; H166 5.58 6.48 18.62; H167 6.36 5.63 17.29; C168 6.37 9.82 17.87", "the saddle": "Ge11 8.70 7.99 15.41; Ga160 7.42 8.17 17.45; C161 6.31 6.35 17.63; C162 7.25 6.24 18.67; H163 8.11 5.59 18.55; H164 8.32 7.56 18.71; H165 6.96 6.45 19.69; H166 5.29 6.63 17.87; H167 6.45 5.76 16.73; C168 6.30 9.66 18.10", "the path's end": "Ge11 8.70 7.99 15.45; Ga160 7.76 8.25 17.69; C161 6.23 6.24 17.52; C162 6.88 6.07 18.68; H163 7.77 5.46 18.74; H164 8.76 8.01 18.86; H165 6.51 6.50 19.60; H166 5.31 6.81 17.46; H167 6.57 5.75 16.61; C168 6.27 9.53 17.87"}, "run_times": ["relaxations with the learned potential PET-MAD and D3(BJ) (174 atoms): 181 s on 8 vCPUs (AMD EPYC).", "search for the step's paths with the learned potential PET-MAD and D3(BJ) (174 atoms): 3,188 s on 16 vCPUs (AMD EPYC).", "r²SCAN+rVV10 relaxation in our DFT code, with the learned potential PET-MAD choosing the steps, 2 runs (168 to 174 atoms): 179 to 487 s each on 16 vCPUs (AMD EPYC, Intel Xeon).", "r²SCAN+rVV10 single point in our DFT code, with a search for lower electronic states, 5 runs (168 to 174 atoms): 268 to 1,050 s each on 16 vCPUs (AMD EPYC, Intel Xeon).", "r²SCAN+rVV10 search for saddles and their ends in our DFT code, with the learned potential PET-MAD choosing the steps (174 atoms): 5,383 s on 16 vCPUs (AMD EPYC).", "r²SCAN+rVV10 relaxation of a molecule in our DFT code, with the learned potential PET-MAD choosing the steps (6 atoms): 26 s on 8 vCPUs (AMD EPYC).", "r²SCAN+rVV10 single point of a molecule in our DFT code, with a search for lower electronic states (6 atoms): 45 s on 8 vCPUs (AMD EPYC 9755).", "rev-vdW-DF2 single point of a molecule in our DFT code, with a search for lower electronic states (6 atoms): 23 s on 8 vCPUs (AMD EPYC 9755).", "RPBE single point of a molecule in our DFT code, with a search for lower electronic states (6 atoms): 9 s on 8 vCPUs (AMD EPYC 9755).", "HSE06-D3(BJ) single point of a molecule in our DFT code, with a search for lower electronic states (6 atoms): 16 s on 8 vCPUs (AMD EPYC 9755).", "ωB97M-V single point of a molecule in our DFT code, with a search for lower electronic states (6 atoms): 64 s on 8 vCPUs (AMD EPYC 9755).", "rev-vdW-DF2 single point in our DFT code, with a search for lower electronic states (174 atoms): 389 s on 16 vCPUs (Intel Xeon).", "RPBE single point in our DFT code, with a search for lower electronic states (174 atoms): 220 s on 16 vCPUs (AMD EPYC).", "a run of our DFT code that needed more memory, 4 runs (168 to 174 atoms): 602 to 2,613 s each on 16 vCPUs (AMD EPYC, AMD EPYC 9755, Intel Xeon).", "HSE06-D3(BJ) single point in our DFT code, with a search for lower electronic states (174 atoms): 48 s on one H100.", "ωB97M-V single point in our DFT code, with a search for lower electronic states (174 atoms): 128 s on one H100.", "rev-vdW-DF2 single points on 3 structures in our DFT code, with a search for lower electronic states (174 atoms): 1,052 s on 16 vCPUs (Intel Xeon).", "RPBE single points on 3 structures in our DFT code, with a search for lower electronic states (174 atoms): 505 s on 16 vCPUs (AMD EPYC).", "HSE06-D3(BJ) single points on 3 structures in our DFT code, with a search for lower electronic states (174 atoms): 133 s on one H100.", "ωB97M-V single points on 3 structures in our DFT code, with a search for lower electronic states (174 atoms): 406 s on one H100.", "r²SCAN+rVV10 force constants by finite differences in our DFT code, 4 runs (168 to 174 atoms): 1,425 to 9,015 s each on 16 vCPUs (AMD EPYC, Intel Xeon, Intel Xeon 6975P-C).", "r²SCAN+rVV10 force constants by finite differences in our DFT code (6 atoms): 128 s on 8 vCPUs (AMD EPYC 9755).", "single points of a molecule or a capped cluster in HSE06-D3(BJ), ωB97M-V, r²SCAN+rVV10, in a triple-zeta basis, in our DFT code, 5 runs (6 to 16 atoms): 5 to 24 s each on 8 vCPUs (AMD EPYC).", "CCSD(T) of a molecule or a capped cluster in a triple-zeta basis, with MP2 in a quadruple-zeta one, in our DFT code, 3 runs (16 atoms): 34 to 77 s each on 16 vCPUs (AMD EPYC, Intel Xeon).", "CCSD(T) of a molecule or a capped cluster in a triple-zeta basis, with MP2 in a quadruple-zeta one, in our DFT code, 2 runs (6 to 10 atoms): 9 to 54 s each on 8 vCPUs (AMD EPYC)."]}